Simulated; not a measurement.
{"material": "amorphous SiO₂/largely crystalline HfO₂ with an oxide layer of 75% Rb and 25% Mg", "family": "dipole layers between amorphous silica and largely crystalline hafnia", "design": {"dopant": "Rb", "codopant": "Mg", "share": 25}, "added_cations_1e14_per_cm2": {"Mg": 1.81, "Rb": 5.44}, "method": "Learned potentials made this structure. NEP89 quenched the two films, and PET-MAD relaxed them, and then, with every mass set to 25 u, melted the middle of the stack at 5000 K, held it at 3200 K for 4.5 ps, cooled it to 1400 K in 9 ps and then to 100 K, and relaxed it. r²SCAN at 500 eV (PAW, Γ point, dipole correction) then relaxed it for up to 12 steps, towards 0.12 eV/Å. Atoms tagged 0 stayed where the potentials put them, and those tagged 2 moved as one body. The undoped stacks' and crystalline oxides' values were calculated beforehand in the DFT code, with the same PAW files. A threshold shift is the vacuum step of a blank, which is the same stack with a layer of HfO₂, less this stack's.", "check_against_measurements": "This method missed its check: for six elements, differences between mean shifts were 0.32 V off, where 0.25 was allowed and predicting no change gives 0.44. That supports a large change's direction, and not its size. The other quantities are unchecked. No measured shift was compared for Rb.", "limits": "There is no silicon channel, gate metal or fixed charge, and the layer was put at the interface by hand. The potentials have no explicit long-range electrostatics. PET-MAD's energies favour large dipoles more than r²SCAN's do, so it probably exaggerates differences between layers. The slab's free faces can set its gap. The melt's height is fixed by an assumed volume for each oxide, which the added thickness mostly repeats.", "note": "This is one small glass. Its step scatters from glass to glass by 0.6 to 1.2 V, depending on the layer, so only the mean of many is a prediction. A state's shares are as the DFT code divides it among the atoms, and another division would give other shares.", "zero_of_the_shifts": "The blank only adds HfO₂ to HfO₂, which should shift nothing, yet its vacuum step lies 0.26 ± 0.05 V from that of the stack with no layer, for an unknown cause. So the zero of these shifts is unsure by about that much, and those from the blank were mostly more negative than the measured ones.", "threshold_shift_of_all_cells_V": {"mean": -1.719, "standard_error": 0.12, "cells": 122, "mean_from_the_stack_with_no_layer": -1.463}, "r2SCAN": {"vacuum_step_hafnia_less_silica_eV": 0.603, "slab_gap_eV": 3.492, "highest_filled_state_shares": {"Si": 0.0, "O": 0.95, "Hf": 0.05, "Mg": 0.0, "Rb": 0.0}, "lowest_empty_state_shares": {"Si": 0.19, "O": 0.64, "Hf": 0.01, "Mg": 0.01, "Rb": 0.15}, "threshold_shift_V": -2.624, "largest_force_left_eV_per_angstrom": 0.104, "dopants": {"Mg": {"effective_coordination_number": 4.29, "oxygen_bond_angstrom": 2.004, "share_of_its_oxygens_on_Si": 0.33, "share_of_its_oxygens_on_Hf": 0.78}, "Rb": {"effective_coordination_number": 4.4, "oxygen_bond_angstrom": 2.872, "share_of_its_oxygens_on_Si": 0.62, "share_of_its_oxygens_on_Hf": 0.46}}, "Si_O_Si_bridges": 45, "oxygens_on_one_Si": 6, "O_O_bonds": 0}, "structure_from_the_learned_potentials": {"cell_angstrom": [10.5, 10.5, 29.0], "elements": "Si O O Si O O Si O O O O O O O O O O O Si Si O Si O O O O Si Si O O Si O O Si Si O Si O Si Si O O O O Si Si O O O O O O O Si Si O O O Si Si Si O O Si O O O Si O O O Si O Hf Hf O Hf O O O Hf O O Hf O O O O O O Hf Hf Hf O O O O Hf O Hf Hf O O Hf Hf O O Hf O Hf Hf O Hf O Hf O Hf O O O O O Hf O O Hf O O O Hf O O O O O O O O O O O Hf O Hf O Mg O O Rb O Rb Rb Rb Rb Mg O Rb", "tags": "1101100101110010011011110110010001000101000001111001001000110110100010101112221221122122211212112222111212211222211211112211221211212112212211121111111111111", "positions_angstrom": [[4.332, 9.796, 12.614], [3.396, 6.8, 9.762], [6.627, 9.704, 5.398], [9.585, 0.751, 10.959], [6.572, 4.372, 14.109], [6.718, 4.893, 7.592], [4.509, 2.993, 8.305], [5.862, 2.962, 9.202], [7.6, 8.615, 7.69], [0.345, 0.597, 12.034], [6.88, 6.214, 12.178], [6.969, 9.731, 10.136], [5.556, 5.339, 5.255], [1.045, 4.351, 5.916], [4.083, 9.604, 9.747], [8.348, 3.036, 8.255], [1.243, 9.675, 5.529], [7.534, 4.727, 10.149], [0.471, 6.059, 11.199], [0.204, 8.68, 6.306], [4.347, 8.349, 11.792], [7.106, 10.114, 11.745], [2.999, 0.22, 12.229], [0.46, 7.424, 10.2], [4.457, 6.346, 7.374], [8.153, 0.94, 11.673], [4.37, 8.06, 10.203], [7.862, 9.688, 6.475], [9.864, 2.401, 6.218], [0.808, 4.577, 10.404], [4.021, 10.445, 8.415], [7.293, 3.114, 5.807], [2.915, 6.08, 5.282], [0.763, 3.038, 9.865], [3.371, 5.82, 8.437], [4.822, 3.277, 6.726], [7.117, 3.914, 8.836], [9.622, 9.912, 10.024], [1.555, 5.878, 6.171], [7.933, 6.081, 10.961], [3.652, 4.265, 8.855], [3.831, 10.454, 5.294], [1.917, 5.953, 7.752], [3.85, 1.557, 8.504], [6.113, 4.17, 6.253], [1.79, 0.542, 11.229], [5.722, 7.61, 9.45], [9.381, 5.835, 11.642], [5.622, 0.206, 12.178], [1.891, 1.73, 6.147], [5.171, 9.845, 7.433], [1.935, 2.071, 10.576], [8.015, 0.734, 6.964], [0.844, 2.901, 6.652], [6.087, 5.808, 13.566], [9.223, 9.119, 5.797], [2.683, 10.059, 7.579], [0.941, 3.118, 8.265], [0.369, 8.928, 9.545], [7.137, 8.394, 9.245], [2.395, 0.167, 6.092], [1.332, 6.122, 12.503], [7.668, 9.05, 12.731], [8.362, 2.306, 6.784], [1.6, 9.858, 10.127], [4.749, 7.971, 5.376], [0.517, 7.113, 5.914], [4.431, 6.442, 5.76], [8.139, 7.313, 9.938], [0.293, 8.938, 7.913], [9.912, 2.201, 10.261], [5.069, 9.499, 5.834], [5.12, 9.194, 18.11], [9.098, 3.583, 18.054], [6.68, 1.983, 19.603], [3.742, 9.07, 21.926], [4.86, 7.321, 22.214], [6.225, 0.318, 23.687], [3.522, 7.283, 16.267], [3.741, 5.575, 21.926], [4.858, 0.32, 22.212], [7.531, 6.077, 17.747], [4.277, 9.451, 14.161], [7.523, 9.064, 23.315], [3.742, 2.072, 21.924], [2.295, 7.258, 19.41], [8.993, 5.567, 21.926], [6.269, 2.064, 21.728], [8.667, 0.314, 23.737], [0.04, 2.19, 17.898], [6.547, 5.017, 16.222], [2.275, 9.068, 23.319], [1.034, 5.592, 19.548], [3.418, 3.822, 23.738], [10.389, 8.939, 18.001], [0.06, 3.757, 20.042], [8.667, 3.813, 23.736], [4.857, 3.823, 22.212], [8.672, 7.316, 23.743], [7.52, 2.063, 23.313], [3.838, 0.346, 18.672], [7.642, 3.923, 19.495], [5.102, 3.838, 20.001], [2.272, 2.07, 23.314], [3.886, 7.542, 18.155], [0.976, 3.821, 23.688], [8.994, 9.064, 21.926], [1.204, 9.07, 19.525], [7.672, 7.306, 19.99], [10.111, 7.316, 22.218], [10.107, 3.815, 22.213], [1.023, 9.059, 21.735], [7.522, 5.565, 23.315], [2.364, 0.284, 20.031], [6.537, 9.08, 19.62], [3.424, 7.323, 23.745], [1.108, 1.944, 19.55], [10.345, 7.353, 20.086], [5.125, 0.272, 20.174], [5.108, 7.342, 20.036], [6.271, 9.062, 21.731], [6.23, 7.316, 23.688], [4.138, 3.674, 18.194], [2.432, 4.677, 18.517], [6.226, 3.819, 23.686], [2.272, 5.571, 23.318], [2.624, 9.332, 18.001], [1.019, 2.064, 21.73], [10.385, 0.325, 19.998], [8.996, 7.406, 18.467], [6.27, 5.566, 21.73], [4.521, 6.083, 13.498], [1.02, 5.564, 21.732], [10.146, 5.599, 18.079], [8.208, 3.93, 16.287], [3.418, 0.322, 23.737], [8.992, 2.063, 21.922], [2.763, 2.079, 18.281], [0.981, 7.315, 23.693], [0.976, 0.32, 23.688], [5.269, 1.829, 18.158], [6.437, 5.677, 19.578], [5.064, 5.677, 18.036], [10.108, 0.315, 22.213], [7.858, 9.028, 18.043], [4.628, 7.643, 14.758], [4.963, 3.801, 16.359], [7.61, 0.246, 20.009], [8.865, 3.336, 13.244], [6.493, 6.717, 14.939], [9.114, 7.529, 14.16], [3.514, 4.353, 11.75], [6.382, 1.22, 15.685], [2.357, 5.115, 15.192], [9.012, 0.142, 18.537], [8.022, 1.83, 18.077], [1.755, 9.579, 15.513]]}, "structure_after_r2SCAN": {"cell_angstrom": [10.5, 10.5, 29.0], "elements": "Si O O Si O O Si O O O O O O O O O O O Si Si O Si O O O O Si Si O O Si O O Si Si O Si O Si Si O O O O Si Si O O O O O O O Si Si O O O Si Si Si O O Si O O O Si O O O Si O Hf Hf O Hf O O O Hf O O Hf O O O O O O Hf Hf Hf O O O O Hf O Hf Hf O O Hf Hf O O Hf O Hf Hf O Hf O Hf O Hf O O O O O Hf O O Hf O O O Hf O O O O O O O O O O O Hf O Hf O Mg O O Rb O Rb Rb Rb Rb Mg O Rb", "tags": "1101100101110010011011110110010001000101000001111001001000110110100010101112221221122122211212112222111212211222211211112211221211212112212211121111111111111", "positions_angstrom": [[4.348, 9.782, 12.6], [3.407, 6.801, 9.747], [6.627, 9.704, 5.398], [9.583, 0.746, 10.93], [6.81, 4.314, 13.69], [6.718, 4.893, 7.592], [4.509, 2.993, 8.305], [5.861, 2.966, 9.199], [7.6, 8.615, 7.69], [0.33, 0.582, 12.016], [6.967, 6.41, 12.022], [6.988, 9.689, 10.152], [5.556, 5.339, 5.255], [1.045, 4.351, 5.916], [4.099, 9.585, 9.727], [8.348, 3.036, 8.255], [1.243, 9.675, 5.529], [7.578, 4.728, 10.122], [0.538, 6.047, 11.184], [0.204, 8.68, 6.306], [4.354, 8.344, 11.773], [7.103, 10.162, 11.737], [2.988, 0.186, 12.241], [0.509, 7.407, 10.173], [4.457, 6.346, 7.374], [8.138, 0.977, 11.59], [4.395, 8.042, 10.195], [7.862, 9.688, 6.475], [9.864, 2.401, 6.218], [0.864, 4.55, 10.406], [4.021, 10.445, 8.415], [7.293, 3.114, 5.807], [2.915, 6.08, 5.282], [0.786, 3.022, 9.865], [3.371, 5.82, 8.437], [4.822, 3.277, 6.726], [7.117, 3.914, 8.836], [9.632, 9.894, 10.012], [1.555, 5.878, 6.171], [8.03, 6.095, 10.877], [3.652, 4.265, 8.855], [3.831, 10.454, 5.294], [1.917, 5.953, 7.752], [3.85, 1.557, 8.504], [6.113, 4.17, 6.253], [1.785, 0.515, 11.235], [5.751, 7.586, 9.448], [9.451, 5.823, 11.586], [5.598, 0.223, 12.12], [1.891, 1.73, 6.147], [5.171, 9.845, 7.433], [1.943, 2.037, 10.568], [8.015, 0.734, 6.964], [0.844, 2.901, 6.652], [6.209, 5.755, 13.323], [9.223, 9.119, 5.797], [2.683, 10.059, 7.579], [0.941, 3.118, 8.265], [0.382, 8.912, 9.547], [7.162, 8.372, 9.243], [2.395, 0.167, 6.092], [1.398, 6.122, 12.482], [7.683, 9.195, 12.807], [8.362, 2.306, 6.784], [1.612, 9.839, 10.124], [4.749, 7.971, 5.376], [0.517, 7.113, 5.914], [4.431, 6.442, 5.76], [8.233, 7.299, 9.82], [0.293, 8.938, 7.913], [9.932, 2.189, 10.231], [5.069, 9.499, 5.834], [5.429, 8.807, 17.663], [9.417, 3.264, 17.585], [7.046, 1.604, 19.163], [4.105, 8.709, 21.476], [5.223, 6.961, 21.765], [6.588, -0.042, 23.238], [3.624, 6.889, 15.964], [4.104, 5.214, 21.477], [5.22, -0.04, 21.762], [7.937, 5.658, 17.336], [4.354, 9.375, 14.128], [7.886, 8.703, 22.866], [4.105, 1.712, 21.475], [2.634, 6.935, 19.078], [9.356, 5.207, 21.477], [6.632, 1.704, 21.279], [9.03, -0.046, 23.288], [0.443, 1.984, 17.383], [6.797, 4.714, 15.838], [2.638, 8.708, 22.87], [1.392, 5.248, 19.118], [3.781, 3.462, 23.289], [10.712, 8.579, 17.562], [0.415, 3.421, 19.59], [9.03, 3.452, 23.287], [5.22, 3.463, 21.763], [9.035, 6.956, 23.294], [7.883, 1.703, 22.864], [4.173, -0.001, 18.236], [7.998, 3.545, 19.065], [5.456, 3.5, 19.554], [2.635, 1.71, 22.865], [4.182, 7.166, 17.795], [1.339, 3.46, 23.239], [9.357, 8.703, 21.476], [1.542, 8.74, 19.104], [8.022, 6.944, 19.555], [10.474, 6.955, 21.768], [10.47, 3.455, 21.764], [1.386, 8.699, 21.286], [7.885, 5.204, 22.866], [2.701, -0.046, 19.591], [6.861, 8.701, 19.161], [3.787, 6.962, 23.296], [1.426, 1.608, 19.089], [10.686, 6.986, 19.636], [5.474, -0.096, 19.716], [5.46, 6.957, 19.588], [6.634, 8.702, 21.282], [6.593, 6.956, 23.239], [4.489, 3.318, 17.759], [2.836, 4.425, 18.069], [6.589, 3.458, 23.237], [2.635, 5.211, 22.869], [2.946, 8.976, 17.606], [1.382, 1.704, 21.281], [10.718, -0.006, 19.508], [9.345, 7.024, 18.047], [6.633, 5.206, 21.281], [4.642, 5.97, 13.214], [1.383, 5.204, 21.283], [10.558, 5.266, 17.582], [8.476, 3.582, 15.825], [3.781, -0.038, 23.288], [9.355, 1.703, 21.473], [3.115, 1.766, 17.884], [1.344, 6.955, 23.244], [1.339, -0.04, 23.238], [5.631, 1.477, 17.725], [6.805, 5.301, 19.158], [5.471, 5.316, 17.561], [10.471, -0.046, 21.764], [8.171, 8.614, 17.556], [4.701, 7.476, 14.535], [5.269, 3.431, 15.907], [7.951, -0.148, 19.536], [9.215, 3.282, 13.192], [6.572, 6.558, 14.75], [9.074, 7.609, 14.226], [3.542, 4.137, 11.812], [6.719, 0.84, 15.287], [2.235, 4.823, 15.214], [9.324, -0.277, 18.092], [8.421, 1.465, 17.641], [1.78, 9.172, 15.263]]}, "run_times": ["melt and quench of 2 cells with the learned potential PET-MAD, 64 runs (157 atoms): 2,213 to 6,063 s each on 4 vCPUs (AMD EPYC, Intel Xeon).", "r²SCAN relaxation, 122 runs (157 atoms): 121 to 1,077 s each on 16 vCPUs (AMD EPYC, Intel Xeon).", "HSE06 single point, 4 runs (157 atoms): 434 to 821 s each on 16 vCPUs (AMD EPYC, Intel Xeon)."]}